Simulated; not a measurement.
{"formula": "MnRhPd14", "space_group": "Amm2", "property": "plasma frequency and Fermi velocity", "method": {"name": "r²SCAN", "program": "The DFT code and BoltzTraP2 26.3.1", "known_error": "In our tests on 28 metals, its plasma frequencies missed the measured ones by 13% in the median and were mostly too high, most of all in the magnets Fe and FeSn, at 1.7 and 2.6 times the measured."}, "notes": ["BoltzTraP2 interpolated the bands from 7515 irreducible k-points. The sums over the Fermi surface are at 300 K, without spin–orbit coupling. The plasma frequency is Drude's, unscreened. All electrons are taken to have one mean free path λ, which isn't calculated. Correlations that make electrons heavier are left out.", "These are the figures of the magnetic order that is given, and can change much with that order.", "The remaining notes are on the crystal's structure and ground state.", "A non-collinear magnetic order, of which none was calculated, may be lower.", "r²SCAN can give a metal moments that are too large, or that the real one lacks, and can choose the wrong order."], "caution": "The crystal's structure or ground state is in some doubt; see the notes after the results.", "structure": {"cell": {"a": 9.054, "b": 5.514, "c": 9.563}, "sites": [["Mn", "2a", 0, 0, 0], ["Rh", "2a", 0, 0, 0.4993], ["Pd", "2b", 0.5, 0, 0.1671], ["Pd", "2b", 0.5, 0, 0.6668], ["Pd", "4c", 0.2477, 0, 0.3347], ["Pd", "4c", 0.2486, 0, 0.8347], ["Pd", "4d", 0, 0.2497, 0.2515], ["Pd", "4e", 0.5, 0.2497, 0.9172], ["Pd", "8f", 0.2453, 0.25, 0.0828]], "relaxed_in": "r²SCAN", "starting_structure": "a calculated one from the Alexandria database"}, "values": {"plasma_frequency_eV": 4.78, "rms_fermi_velocity_1e5_m_per_s": 3.55, "resistivity_times_mean_free_path_1e-16_ohm_m2": 10.1, "lowest_plasma_frequency_eV": 4.16, "highest_plasma_frequency_eV": 5.06, "resistivity_times_mean_free_path_along_best_axis_1e-16_ohm_m2": 8.8, "resistivity_times_mean_free_path_along_worst_axis_1e-16_ohm_m2": 13.6, "spin_polarisation_of_current_percent": 34}, "ground_state": {"method": "r²SCAN", "program": "dft", "energy_above_hull_meV_per_atom": 32, "magnetic_order": "ferromagnetic"}, "notes_on_the_results": {"notes": ["The plasma frequency is 5.06 eV along c, 5.06 along b and 4.16 along a, with a root mean square of 4.78.", "The resistivity times λ is 8.80 × 10⁻¹⁶ Ω m² along b, 9.18 along c and 13.6 along a, with a harmonic mean of 10.1.", "The mean plasma frequency is 3.91 eV for the majority spin and 2.74 eV for the minority spin, which add in squares. In these sums the two spins have 0.14 and 0.90 states per eV and atom, with root-mean-square velocities of 8.03 and 2.18 × 10⁵ m/s. With one relaxation time, the current's spin polarisation is 34%, in favour of the majority spin.", "The remaining notes are on the crystal's structure and ground state.", "The ground state leaves out spin–orbit coupling, which is strong on Rh, and can change or remove the moments, and with them the order and any gap."]}, "run_times": {"this_property": ["r²SCAN single point with band energies, 61 runs (16 atoms, 1,008 k-points, spin-polarised): from 84 s to 7.4 min (both of those: bands at 160 k-points) on 16 vCPUs, summing to 2.9 h.", "BoltzTraP2, band interpolation and Boltzmann transport, 5 runs (16 atoms, 45 bands): from 19 s (65 irreducible k-points) to 1.8 min (2,778 irreducible k-points) on 4 vCPUs (Intel Xeon), summing to 4.6 min.", "BoltzTraP2, band interpolation and Boltzmann transport (16 atoms, 45 bands, 7,515 irreducible k-points): 4.3 min on 32 vCPUs (AMD EPYC).", "Together these used 48 vCPU-hours."]}}